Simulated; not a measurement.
{"formula": "Ba3CaGe2O6", "space_group": "P-3m1", "property": "Seebeck coefficient against doping and temperature", "of": {"carriers": "electrons"}, "method": {"name": "Boltzmann equation at a constant relaxation time, on HSE06's bands with spin–orbit coupling, as our own script fitted them to its levels and r²SCAN's", "program": "The DFT code and BoltzTraP2 26.3.1", "known_error": "In our only tests with gaps over 1 eV in r²SCAN, on three oxides and TiCoSb, whose gaps reach 2.2 eV, it fell short of all 14 measured coefficients, typically by a third."}, "notes": ["BoltzTraP2 interpolated the bands from 139 k-points that symmetry leaves distinct, and misses further points near the edges by about 2 meV.", "Each mass is that of one parabolic band with as many electrons and the same conductivity or Seebeck coefficient.", "The values without an axis are for grains of all orientations side by side.", "While one sign of carrier conducts, the coefficient depends on how the relaxation time changes with energy, and not on its length. The second set of values has scattering in proportion to the density of states, which in doped crystals missed measurements by more, nearly always falling short, and sometimes had the wrong sign.", "Doping only moves the Fermi level in the static crystal's bands, which is crude at 10²¹ per cm³. Phonon drag and polarons are left out, and whether the crystal can be so doped or so heated isn't calculated.", "The remaining notes are on the crystal's structure and ground state.", "The gap in r²SCAN is typically 20 to 30% too narrow, by our tests."], "caution": "Some of these results are doubtful; see the notes after them.", "values": {"net_doping_per_cm3": [1e+18, 1e+19, 1e+20, 1e+21], "seebeck_coefficient_microvolt_per_K": {"300 K": [-597, -400, -218, -81], "600 K": [-707, -509, -314, -138], "900 K": [-759, -561, -364, -175]}, "seebeck_coefficient_with_scattering_by_density_of_states_microvolt_per_K": {"300 K": [-512, -316, -139, -51], "600 K": [-628, -430, -240, -92], "900 K": [-697, -499, -305, -137]}, "seebeck_coefficient_by_axis_microvolt_per_K": {"a": {"300 K": [-601, -405, -222, -83], "600 K": [-711, -513, -318, -141], "900 K": [-763, -565, -367, -178]}, "c": {"300 K": [-565, -368, -185, -54], "600 K": [-662, -464, -269, -97], "900 K": [-709, -511, -314, -126]}}, "conductivity_over_relaxation_time_1e18_per_ohm_m_s": {"300 K": [0.029, 0.28, 2.8, 26], "600 K": [0.027, 0.27, 2.6, 25], "900 K": [0.024, 0.24, 2.4, 23]}, "conductivity_over_relaxation_time_by_axis_1e18_per_ohm_m_s": {"a": {"300 K": [0.038, 0.38, 3.8, 37], "600 K": [0.036, 0.36, 3.6, 35], "900 K": [0.034, 0.34, 3.4, 32]}, "c": {"300 K": [0.011, 0.1, 0.95, 5.7], "600 K": [0.0072, 0.071, 0.68, 4.8], "900 K": [0.0052, 0.052, 0.51, 3.9]}}, "fermi_level_above_the_conduction_band_bottom_eV": {"300 K": [-0.11, -0.05, 0.02, 0.14], "600 K": [-0.28, -0.16, -0.04, 0.12], "900 K": [-0.48, -0.3, -0.12, 0.09]}, "conductivity_mass_in_electron_masses": {"300 K": [0.99, 0.99, 1.0, 1.1], "600 K": [1.1, 1.1, 1.1, 1.1], "900 K": [1.2, 1.2, 1.2, 1.2]}, "seebeck_mass_in_electron_masses": {"300 K": [2.2, 2.2, 2.4, 2.8], "600 K": [2.6, 2.6, 2.6, 2.7], "900 K": [2.6, 2.6, 2.6, 2.6]}, "highest_power_factor_over_relaxation_time_1e10_W_per_m_K2_s": {"300 K": 19, "600 K": 48, "900 K": 70}, "doping_at_that_power_factor_per_cm3": {"300 K": 5e+20, "600 K": 9e+20, "900 K": 1e+21}, "seebeck_coefficient_at_that_power_factor_microvolt_per_K": {"300 K": -114, "600 K": -149, "900 K": -175}, "gap_of_these_bands_eV": 3.0}, "structure": {"cell": {"a": 5.935, "c": 6.988}, "sites": [["Ba", "1a", 0, 0, 0], ["Ba", "2d", "1/3", "2/3", 0.357], ["Ca", "1b", 0, 0, 0.5], ["Ge", "2d", "1/3", "2/3", 0.8306], ["O", "6i", 0.1782, 0.8218, 0.6976]], "relaxed_in": "r²SCAN", "starting_structure": "a guess, made by putting other elements into another crystal's structure, and relaxing or resizing it with learned potentials"}, "ground_state": {"method": "r²SCAN", "program": "dft", "energy_above_hull_meV_per_atom": 0, "magnetic_order": "none"}, "notes_on_the_results": {"notes": ["The bands are r²SCAN's, corrected by a fit to HSE06's own levels at 42 k-points. Near the edges the fit misses a point that is left out of it by about 1 meV, on average.", "The bands have a gap of 3.00 eV, against a gap of 2.49 eV in r²SCAN with spin–orbit coupling.", "Within 0.3 eV of their bottom, the conduction bands have minima at A (one valley, shared by 2 bands) and at K (2 valleys, 0.06 eV higher). Valleys with a barrier of under 15 meV between them count as one.", "The highest power factor is sought among the dopings of 10¹⁷ to 10²¹ per cm³ that give the coefficient the carriers' own sign, and leave the Fermi level within 0.5 eV of the gap. At 900 K it is still rising at one of those limits."]}, "run_times": {"this_property": ["r²SCAN+SOC single point with band energies, 5 runs (12 atoms, 4×4×4 k-mesh): from 7 s (bands at 6 k-points) to 27 s (bands at 106 k-points) on 16 vCPUs (Intel Xeon), summing to 67 s.", "Gaussian-process model of a hybrid's correction to the bands, 3 runs: 1 to 2 s each on 4 vCPUs (Intel Xeon), summing to 4 s.", "HSE06+SOC single point with band energies, 2 runs (12 atoms, 18 k-points, light settings): 2.5 min (bands at 20 k-points) and 3.0 min (bands at 16 k-points) on 16 vCPUs (Intel Xeon).", "BoltzTraP2, band interpolation and Boltzmann transport (12 atoms, 4 bands, 139 irreducible k-points): 5 s on 4 vCPUs (Intel Xeon).", "BoltzTraP2, band interpolation and search for valleys (12 atoms, 4 bands, 139 irreducible k-points): 4 s on 4 vCPUs (Intel Xeon).", "Together these used 1.8 vCPU-hours."]}}